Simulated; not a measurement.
{"formula": "AgZrSnS4", "space_group": "Imma", "property": "band gap", "method": {"name": "HSE06, without phonons or spin–orbit coupling, but for the values that name the coupling", "program": "dft", "known_error": "In our tests HSE06 closed several narrow gaps, of up to 0.3 eV, and an optical one of 0.75 eV. A zero can also be false where the real crystal has a lower symmetry."}, "notes": ["The calculation keeps the crystal's symmetry, so it could miss a gap that needs orbitals or charges to order, or atoms to pair."], "values": {"band_gap_eV": 0.0, "band_gap_with_spin_orbit_eV": 0.0}, "structure": {"cell": {"a": 7.548, "b": 7.692, "c": 11.103}, "sites": [["Ag", "4e", 0, 0.25, 0.6284], ["Zr", "4c", 0.25, 0.25, 0.25], ["Sn", "4a", 0, 0, 0], ["S", "8h", 0, 0.0186, 0.2399], ["S", "8i", 0.2441, 0.25, 0.0194]], "relaxed_in": "r²SCAN", "starting_structure": "a calculated one from the Alexandria database"}, "ground_state": {"method": "r²SCAN", "program": "dft", "energy_above_hull_meV_per_atom": 15, "band_gap_eV": 0.0, "band_gap_with_spin_orbit_eV": 0.0, "magnetic_order": "none"}, "notes_on_the_results": {"notes": ["When HSE06 is made self-consistent with spin–orbit coupling, there is still no gap."]}, "run_times": {"this_property": ["HSE06 single point with band energies (14 atoms, 48 k-points, bands at 5 k-points): 24 s on 16 vCPUs (AMD EPYC).", "HSE06 single point (14 atoms, 48 k-points): 18 s on 16 vCPUs (AMD EPYC).", "r²SCAN+SOC single point with band energies (14 atoms, 108 k-points, with a search for the band edges over many further k-points): 21 s on 16 vCPUs (AMD EPYC).", "HSE06+SOC single point with band energies (14 atoms, 48 k-points, bands at 3 k-points): 2.1 min on 32 vCPUs (AMD EPYC).", "Together these used 85 vCPU-minutes."]}}